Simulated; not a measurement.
{"formula": "PbMoO4", "space_group": "I4_1/a", "property": "the optical frequencies, with the atoms that move in each", "method": {"name": "lattice dynamics at Γ, starting from the crystal as relaxed in PBEsol", "program": "our DFT code", "run_in": "PBEsol", "as_run": ["Our DFT code calculated the vibrations at Γ by perturbation theory in PBEsol, for the relaxed crystal."], "in_general": "The harmonic frequencies at the zone centre of the primitive cell are calculated in the ground state's own method and magnetic order, for a metal or an insulator. They leave out the longitudinal shift, anharmonicity and the rest of the zone, so they can't show that a crystal is stable. Against 15 or more crystals' measurements, r²SCAN's and HSE06's highest frequency was typically 2 or 3% off, more if soft. Our DFT code gives the force constants, or VASP the forces on displaced atoms, from which our own scripts take them. The scripts impose the crystal's symmetry and the acoustic sum rule, and find the modes."}, "notes": ["Our DFT code calculated the vibrations at Γ by perturbation theory in PBEsol, for the relaxed crystal."], "values": {"lowest_optical_vibration_at_Γ_in_cm⁻¹": 63, "highest_vibration_at_Γ_without_the_longitudinal_shift_in_cm⁻¹": 867}, "structure": {"origin_choice": 2, "cell": {"a": 5.428, "c": 11.986}, "sites": [["Pb", "4a", 0, 0.25, 0.125], ["Mo", "4b", 0, 0.25, 0.625], ["O", "16f", 0.1408, 0.0161, 0.7069]], "relaxed_in": "PBEsol", "starting_structure": "a measured one from the Crystallography Open Database"}, "notes_on_the_results": {"notes": ["Optical vibrations at Γ in cm⁻¹, each with the element that has the largest share of its kinetic energy: 63 (×2, 97% Pb), 72 (46% Mo), 72 (43% Pb), 74 (62% Pb), 87 (×2, 37% Pb), 108 (×2, 92% O), 109 (×2, 51% Mo), 175 (100% O), 196 (×2, 83% O), 208 (100% O), 247 (85% O), 289 (×2, 82% O), 309 (100% O), 309 (100% O), 344 (97% O), 349 (×2, 92% O), 362 (96% O), 380 (100% O), 752 (×2, 77% O), 756 (81% O), 758 (×2, 76% O), 774 (75% O), 867 (100% O), 867 (100% O). In a polar crystal these are the transverse frequencies.", "Each element's frequency in cm⁻¹, if one of its atoms moved in every primitive cell, all in step, with the other atoms held, as a root mean square over sites and directions: Pb 68, Mo 386 and O 471. The root mean square of all the frequencies at Γ, with the three acoustic ones as zero, is 417 cm⁻¹."]}, "run_times": {"this_calculation": ["Our DFT code, PBEsol DFPT Γ-point phonons with their ground state (12 atoms, 75 k-points): 94 s on 16 vCPUs (Intel Xeon)."]}}